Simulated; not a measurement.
{"material": "Hf0.5Zr0.5O2 with Co on 6.25% of the cation sites and compensating vacancies on 3.12% of the O sites, stress-free", "series": ["Hf0.5Zr0.5O2 with 2 X on cation sites and 2 anion vacancies, in a cell of 32 formula units, stress-free: the element X changes", "Fluorite oxides with 2 Co on cation sites and 2 anion vacancies, in a cell of 32 formula units, stress-free: the host changes", "Hf0.5Zr0.5O2 with n Co on cation sites and n anion vacancies, in a cell of 32 formula units, stress-free: the number n changes"], "method": "Plane-wave PAW DFT in our DFT code, with static nuclei, in a neutral periodic cell of 32 formula units, Hf15Zr15Co2O62. Structures were searched with the learned potential PET-MAD, which also proposed the steps, and relaxed on r²SCAN+rVV10's forces at the k-point (¼, ¼, ¼). Values in r²SCAN, PBEsol and LDA are each relaxed again in that functional, on its own lattice, and HSE06's are single points on the r²SCAN+rVV10 structures. Energies, gaps and charges are taken on four k-points that include Γ, after a search for lower electronic states, which also tries spin in the main method, and in the others if the gap is narrow. A gap is between the last filled and the first empty level there, a defect's included. The smooth cutoff is centred at 570 eV, or 510 eV in HSE06. The cell's edges are free and its angles held, but for the monoclinic phase's own. The polar phase's long axis is a, its polar and spacer layers alternate along b, and its polar axis is c. Space groups are those of the pure oxides. Each phase was tested for a plateau by relaxing its atoms further, towards 0.001 eV/Å, and then its cell if they moved, and any fall of over 0.5 meV per formula unit was kept. The cations are in one fixed quasi-random arrangement. The moments of Co start high and parallel, and there is no Hubbard U. The search for lower states seldom changes that order, though opposed moments can lie lower, and by unlike amounts in different structures. Coordinations are Hoppe's effective ones, with their weighted bond lengths. PET-MAD tried each compensating vacancy or guest anion on each site in turn, separately in each stress-free phase. With several such vacancies that reaches only a few of their arrangements, so a phase's lowest one may lie several to tens of meV per formula unit under the one that is given. The search for the tetragonal phase leans against forms in which Hf and Zr lose their eighth bond, and of two searches for a sevenfold phase, one that keeps it whole is preferred to one that half collapses. Two cells' levels are lined up by the mean electrostatic potential at their O atoms. There is no vibrational, surface or interface energy.", "known_errors": ["The checks against measurements give mean differences, for r²SCAN+rVV10 unless another method is named. Our marks were set beforehand. A value's is in brackets, and changes between compositions or stresses have to be within 50% of their size, with 80% going the right way.", "The polar phase's lattice constants, against measured ones of HfO2 with Ce, Y or Zr and of ZrO2: 0.6% off on 16 values (mark 1%). This met our marks.", "The HSE06 gap, against a film of Hf0.5Zr0.5O2: 6% too high on 1 value (mark 10%). This met our marks.", "The tetragonal phase's energy over the monoclinic's at 0 K, against the heats of that change in hot HfO2 and ZrO2: 28% too high on 2 values (mark 30%); the change is 98% off. This missed our marks.", "Whether the dopants with which one lab found a high remanent polarisation (Y, La, Sr, Ba, Nd, Sm and Er) favour polar over monoclinic HfO2, at 6.25%, more than those with a low one (Al, Ga, In, Mg, Co and Ni): 42 of 42 pairs go the right way. This met our marks. The order within either group wasn't tested.", "Which way HfO2's phases move with more Y, Sr, Ba, Mg or Ce, against experiment: 5 of 6 go the right way. This met our marks. The wrong one is Mg's.", "Other dopants weren't checked, nor the effects of vacancies or strain.", "VASP's r²SCAN+rVV10 differs by 6% on 23 energies (of 36 meV per formula unit on average).", "In undoped crystals, on 33 energies (of 47 meV per formula unit on average), the differences from the RPA are 6% for r²SCAN+rVV10, 33% for r²SCAN, 13% for PBEsol, 35% for LDA and 50% for HSE06.", "A doped cell's stress-free phases are searched twice, the second time harder. So a lower form may remain.", "Another quasi-random arrangement of the dopants changed 84 energies between phases by 24% on average, and 28 meV per formula unit at most."], "energy_over_the_polar_phase_meV_per_formula_unit": {"monoclinic (P2₁/c)": {"r²SCAN+rVV10": -41.8, "r²SCAN": -57.7, "PBEsol": -59.0, "LDA": -47.2, "HSE06": -68.5, "methods_agree_on_the_sign": "yes"}, "antipolar orthorhombic (Pbca)": {"r²SCAN+rVV10": -13.9, "r²SCAN": -10.8, "PBEsol": -11.6, "LDA": -13.0, "HSE06": -7.5, "methods_agree_on_the_sign": "yes"}, "tetragonal (P4₂/nmc)": {"r²SCAN+rVV10": 3.5, "r²SCAN": 7.9, "PBEsol": 2.9, "LDA": -8.6, "HSE06": 5.2, "methods_agree_on_the_sign": "no"}}, "lowest_of_these": {"r²SCAN+rVV10": "monoclinic", "r²SCAN": "monoclinic", "PBEsol": "monoclinic", "LDA": "monoclinic", "HSE06": "monoclinic"}, "r²SCAN+rVV10_over_the_polar_phase_in_two_other_quasi_random_arrangements_searched_once_meV_per_formula_unit": [{"monoclinic": -24.8, "antipolar": -21.7, "tetragonal": 12.5}, {"monoclinic": -31.7, "antipolar": -3.3, "tetragonal": 3.8}], "changes": {"from": "Hf0.5Zr0.5O2, stress-free", "the monoclinic (P2₁/c) phase's energy over the polar phase's, in meV per formula unit": {"r²SCAN+rVV10": -2.9, "r²SCAN": -2.0, "PBEsol": -2.6, "LDA": -3.0, "HSE06": -2.9, "methods_agree_on_the_sign": "too close to tell"}, "the antipolar orthorhombic (Pbca) phase's energy over the polar phase's, in meV per formula unit": {"r²SCAN+rVV10": 2.9, "r²SCAN": 2.2, "PBEsol": 2.4, "LDA": 2.9, "HSE06": 3.0, "methods_agree_on_the_sign": "yes"}, "the tetragonal (P4₂/nmc) phase's energy over the polar phase's, in meV per formula unit": {"r²SCAN+rVV10": -50.4, "r²SCAN": -48.5, "PBEsol": -47.6, "LDA": -47.8, "HSE06": -49.0, "methods_agree_on_the_sign": "yes"}, "the polar phase's gap, in eV": {"r²SCAN+rVV10": -2.92, "r²SCAN": -2.9, "PBEsol": -3.73, "LDA": -4.03, "HSE06": -1.61, "methods_agree_on_the_sign": "yes"}, "the polar phase's last filled and first empty levels, in eV": {"HSE06": [1.05, -0.56]}}, "phases": {"polar orthorhombic (Pca2₁)": {"search": "PET-MAD relaxed 171 starts, of which 169 kept this phase, and r²SCAN+rVV10 refined 12.", "r²SCAN+rVV10": {"a_b_c_A": [5.224, 5.041, 5.077], "volume_per_cation_site_A3": 33.43, "by_element": {"Co": {"coordination": 5.0, "bond_A": 2.072, "bader_charge_e": 1.37}, "Hf": {"coordination": 6.6, "bond_A": 2.123, "bader_charge_e": 2.72}, "Zr": {"coordination": 6.6, "bond_A": 2.141, "bader_charge_e": 2.69}, "O": {"coordination": 3.4, "bond_A": 2.128, "bader_charge_e": -1.35}}, "mean_anion_shifts_from_fluorite_A": {"tetragonal_along_a": 0.316, "polar_along_c": 0.245, "antipolar_along_c": 0.256}, "moment_muB": 6.0, "rms_shift_from_the_pure_phase_A": 0.15}, "r²SCAN": {"a_b_c_A": [5.24, 5.053, 5.091]}, "PBEsol": {"a_b_c_A": [5.218, 5.033, 5.069]}, "LDA": {"a_b_c_A": [5.172, 4.993, 5.026]}, "gap_eV": {"r²SCAN+rVV10": 1.66, "r²SCAN": 1.68, "PBEsol": 0.3, "LDA": 0.02, "HSE06": 4.11}, "lowest_sites_found": [{"what": "anion vacancy", "bonded_sites": ["Co", "Hf", "Zr"], "nearest_dopant_A": 2.2, "nearest_vacancy_A": 3.0}, {"what": "anion vacancy", "bonded_sites": ["Co", "Hf", "Zr"], "nearest_dopant_A": 2.0, "nearest_vacancy_A": 3.0}]}, "monoclinic (P2₁/c)": {"search": "PET-MAD relaxed 171 starts, of which 171 kept this phase, and r²SCAN+rVV10 refined 13.", "r²SCAN+rVV10": {"a_b_c_A": [5.285, 5.121, 5.18], "angles_deg": [90.0, 90.0, 99.6], "volume_per_cation_site_A3": 34.56, "by_element": {"Co": {"coordination": 5.5, "bond_A": 2.111, "bader_charge_e": 1.36}, "Hf": {"coordination": 6.6, "bond_A": 2.121, "bader_charge_e": 2.72}, "Zr": {"coordination": 6.5, "bond_A": 2.131, "bader_charge_e": 2.68}, "O": {"coordination": 3.4, "bond_A": 2.127, "bader_charge_e": -1.35}}, "moment_muB": 6.0}, "r²SCAN": {"a_b_c_A": [5.31, 5.141, 5.183], "angles_deg": [90.0, 90.0, 99.7]}, "PBEsol": {"a_b_c_A": [5.286, 5.121, 5.169], "angles_deg": [90.0, 90.0, 100.0]}, "LDA": {"a_b_c_A": [5.235, 5.076, 5.132], "angles_deg": [90.0, 90.0, 99.9]}, "gap_eV": {"r²SCAN+rVV10": 2.14, "r²SCAN": 2.19, "PBEsol": 0.86, "LDA": 0.49, "HSE06": 4.4}, "last_filled_and_first_empty_levels'_shifts_from_the_polar_phase_eV": {"HSE06": [-0.27, 0.02]}, "lowest_sites_found": [{"what": "anion vacancy", "bonded_sites": ["Co", "Hf", "Zr"], "nearest_dopant_A": 2.1, "nearest_vacancy_A": 7.5}, {"what": "anion vacancy", "bonded_sites": ["Co", "Hf", "Zr"], "nearest_dopant_A": 2.1, "nearest_vacancy_A": 7.5}]}, "antipolar orthorhombic (Pbca)": {"search": "PET-MAD relaxed 171 starts, of which 171 kept this phase, and r²SCAN+rVV10 refined 14.", "r²SCAN+rVV10": {"a_b_c_A": [5.227, 5.002, 5.083], "volume_per_cation_site_A3": 33.22, "by_element": {"Co": {"coordination": 5.6, "bond_A": 2.133, "bader_charge_e": 1.36}, "Hf": {"coordination": 6.7, "bond_A": 2.122, "bader_charge_e": 2.72}, "Zr": {"coordination": 6.7, "bond_A": 2.145, "bader_charge_e": 2.69}, "O": {"coordination": 3.4, "bond_A": 2.132, "bader_charge_e": -1.35}}, "moment_muB": 6.0}, "r²SCAN": {"a_b_c_A": [5.237, 5.017, 5.098]}, "PBEsol": {"a_b_c_A": [5.22, 4.996, 5.075]}, "LDA": {"a_b_c_A": [5.179, 4.955, 5.031]}, "gap_eV": {"r²SCAN+rVV10": 2.03, "r²SCAN": 2.09, "PBEsol": 0.8, "LDA": 0.44, "HSE06": 4.35}, "last_filled_and_first_empty_levels'_shifts_from_the_polar_phase_eV": {"HSE06": [-0.42, -0.18]}, "lowest_sites_found": [{"what": "anion vacancy", "bonded_sites": ["Co", "Hf", "Zr"], "nearest_dopant_A": 2.0, "nearest_vacancy_A": 6.5}, {"what": "anion vacancy", "bonded_sites": ["Co", "Hf", "Hf"], "nearest_dopant_A": 2.0, "nearest_vacancy_A": 6.5}]}, "tetragonal (P4₂/nmc)": {"search": "PET-MAD relaxed 171 starts, of which 170 kept this phase, and r²SCAN+rVV10 refined 16.", "r²SCAN+rVV10": {"a_b_c_A": [5.151, 5.069, 5.063], "volume_per_cation_site_A3": 33.05, "by_element": {"Co": {"coordination": 4.9, "bond_A": 2.068, "bader_charge_e": 1.38}, "Hf": {"coordination": 6.5, "bond_A": 2.129, "bader_charge_e": 2.73}, "Zr": {"coordination": 6.9, "bond_A": 2.157, "bader_charge_e": 2.69}, "O": {"coordination": 3.4, "bond_A": 2.14, "bader_charge_e": -1.36}}, "moment_muB": 6.0, "rms_shift_from_the_pure_phase_A": 0.22, "share_of_Hf_and_Zr_with_eight_bonds_of_those_that_vacancies_allow": 0.76}, "r²SCAN": {"a_b_c_A": [5.172, 5.082, 5.075]}, "PBEsol": {"a_b_c_A": [5.14, 5.062, 5.056]}, "LDA": {"a_b_c_A": [5.083, 5.02, 5.015]}, "gap_eV": {"r²SCAN+rVV10": 2.31, "r²SCAN": 2.34, "PBEsol": 0.95, "LDA": 0.57, "HSE06": 4.74}, "last_filled_and_first_empty_levels'_shifts_from_the_polar_phase_eV": {"HSE06": [-0.18, 0.45]}, "lowest_sites_found": [{"what": "anion vacancy", "bonded_sites": ["Co", "Hf", "Zr", "Zr"], "nearest_dopant_A": 2.1, "nearest_vacancy_A": 5.7}, {"what": "anion vacancy", "bonded_sites": ["Co", "Hf", "Hf", "Zr"], "nearest_dopant_A": 2.1, "nearest_vacancy_A": 5.7}]}, "non-polar orthorhombic (Pbcn)": {"search": "PET-MAD relaxed 371 starts, of which 158 kept this phase, and r²SCAN+rVV10 refined 18.", "not_found": "In r²SCAN+rVV10 it relaxed to a structure nearer to the polar phase. It ended 0.11 Å rms from the pure polar phase, with 0 atoms over 0.7 Å from its sites, and 7% of the way to another variant of it. That end lies at +2.3 meV per formula unit from the polar phase."}}, "r²SCAN+rVV10_structure_of_the_polar_phase": {"cell_A": [[10.448, 0.0, 0.0], [0.0, 10.083, 0.0], [0.0, 0.0, 10.154]], "fractional_positions": {"Co": "0.0186 0.0352 0.9901; 0.2366 0.4871 0.2735", "Hf": "0.0167 0.0099 0.4941; 0.9849 0.2416 0.7493; 0.0173 0.5023 0.5001; 0.9749 0.7218 0.2590; 0.2685 0.2419 0.5050; 0.2637 0.7370 0.4883; 0.4850 0.2463 0.2514; 0.4846 0.2415 0.7508; 0.5075 0.5114 0.9989; 0.5150 0.5099 0.4998; 0.4764 0.7365 0.2467; 0.7378 0.0126 0.7464; 0.7696 0.2422 0.9982; 0.7677 0.2402 0.4969; 0.7491 0.7403 0.0134", "Zr": "0.9900 0.2424 0.2447; 0.0199 0.5138 0.0046; 0.9931 0.7383 0.7361; 0.2506 0.0174 0.2547; 0.2305 0.0092 0.7547; 0.2660 0.2462 0.0045; 0.2345 0.5069 0.7472; 0.2579 0.7442 0.9974; 0.5187 0.0093 0.9966; 0.5187 0.0088 0.4989; 0.4796 0.7431 0.7460; 0.7409 0.0106 0.2418; 0.7292 0.5006 0.2514; 0.7347 0.5077 0.7560; 0.7620 0.7439 0.5035", "O": "0.1365 0.1227 0.1274; 0.1220 0.1462 0.3762; 0.1328 0.1417 0.6238; 0.1234 0.1619 0.8720; 0.0693 0.4125 0.1761; 0.1828 0.4073 0.4504; 0.0639 0.4119 0.6835; 0.1864 0.4174 0.9344; 0.1025 0.6876 0.1125; 0.1152 0.6366 0.3735; 0.1339 0.6449 0.6192; 0.1156 0.6419 0.8675; 0.1700 0.8998 0.4035; 0.0679 0.9082 0.6655; 0.1514 0.9052 0.9201; 0.3954 0.1052 0.1275; 0.3718 0.1092 0.3790; 0.3863 0.1057 0.6273; 0.3673 0.1066 0.8781; 0.3157 0.3305 0.1861; 0.4353 0.3398 0.4340; 0.3171 0.3366 0.6844; 0.4340 0.3409 0.9291; 0.3801 0.6155 0.1157; 0.3681 0.6047 0.3713; 0.3813 0.6070 0.6198; 0.3641 0.6084 0.8699; 0.3128 0.8485 0.1704; 0.4252 0.8471 0.4180; 0.3146 0.8436 0.6682; 0.4238 0.8496 0.9190; 0.6382 0.1444 0.1231; 0.6212 0.1436 0.3724; 0.6347 0.1467 0.6237; 0.6193 0.1454 0.8735; 0.5622 0.4113 0.1783; 0.6809 0.4082 0.4318; 0.5661 0.4129 0.6846; 0.6840 0.4158 0.9350; 0.6268 0.6409 0.1295; 0.6134 0.6463 0.3766; 0.6339 0.6430 0.6286; 0.6099 0.6477 0.8797; 0.5806 0.8965 0.1667; 0.6834 0.9082 0.4224; 0.5725 0.9082 0.6747; 0.6955 0.9098 0.9245; 0.8893 0.1104 0.1182; 0.8710 0.1035 0.3707; 0.8843 0.1067 0.6200; 0.8680 0.1105 0.8695; 0.8153 0.3357 0.1805; 0.9324 0.3386 0.4263; 0.8147 0.3415 0.6763; 0.9276 0.3546 0.9215; 0.8696 0.5973 0.1308; 0.8636 0.6022 0.3796; 0.8853 0.6040 0.6280; 0.8684 0.6478 0.8832; 0.8469 0.8505 0.1597; 0.9286 0.8411 0.4236; 0.8233 0.8445 0.6806"}}, "run_times": ["one phase's search with PET-MAD, and its r²SCAN+rVV10 relaxations in our DFT code, 20 runs (94 atoms): 1,681 to 16,391 s each on 8 vCPUs (AMD EPYC, Intel Xeon).", "tighter r²SCAN+rVV10 relaxations of the phases in our DFT code, 12 runs (94 atoms): 131 to 445 s each on 8 vCPUs (AMD EPYC, Intel Xeon).", "r²SCAN+rVV10 single points in our DFT code, with a search for lower electronic states and Bader charges (94 atoms): 3,815 s on 16 vCPUs (AMD EPYC).", "the phases, bands and saddle relaxed again in r²SCAN, in our DFT code, with steps from PET-MAD (94 atoms): 9,910 s on 8 vCPUs (AMD EPYC).", "tighter r²SCAN relaxations of the phases in our DFT code (94 atoms): 1,324 s on 8 vCPUs (Intel Xeon).", "r²SCAN single points in our DFT code, with a search for lower electronic states (94 atoms): 1,541 s on 16 vCPUs (AMD EPYC).", "the phases, bands and saddle relaxed again in PBEsol, in our DFT code, with steps from PET-MAD (94 atoms): 6,562 s on 8 vCPUs (AMD EPYC).", "tighter PBEsol relaxations of the phases in our DFT code (94 atoms): 302 s on 8 vCPUs (AMD EPYC).", "PBEsol single points in our DFT code, with a search for lower electronic states (94 atoms): 1,000 s on 16 vCPUs (AMD EPYC).", "the phases, bands and saddle relaxed again in LDA, in our DFT code, with steps from PET-MAD (94 atoms): 6,432 s on 8 vCPUs (AMD EPYC).", "tighter LDA relaxations of the phases in our DFT code (94 atoms): 1,076 s on 8 vCPUs (Intel Xeon).", "LDA single points in our DFT code, with a search for lower electronic states (94 atoms): 690 s on 16 vCPUs (AMD EPYC).", "HSE06 single points in our DFT code, with a search for lower electronic states (94 atoms): 278 s on one H200.", "r²SCAN+rVV10 single points in our DFT code, with a search for lower electronic states, 2 runs (94 atoms): 621 to 641 s each on 16 vCPUs (AMD EPYC)."]}